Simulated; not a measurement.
{"property": "how strain changes a hop's barrier", "host": "wurtzite GaN", "formula": "GaN", "defect": "La on a site of Ga paired with a vacancy of Ga", "symbol": "La_Ga–v_Ga", "method": "Plane-wave PAW DFT, in a supercell of 156 sites with one k-point away from Γ, Gaussian smearing of 0.01 eV and no symmetry, at 0 K and without vibrations, dispersion or spin–orbit coupling. The starts are the lowest form and the highest saddle of the lowest path for long-range travel that a search with elastic bands had found in r²SCAN, without strain and with an older build. That path keeps the vacancy within 4.5 Å of the guest. r²SCAN relaxed the atoms to 0.005 eV/Å without strain, and to 0.01 at each strain of the series. The saddle, to twice those forces, came from a minimum-mode search that tested its curvature and order once but not its ends, and was mostly followed by relaxations across that mode and our own Newton steps along it. HSE06 and PBEsol each moved the atoms again, without strain. Each method has its own lattice and elastic constants, and its cutoff's middle is 570 eV in r²SCAN, 510 eV in HSE06 and 510 eV in PBEsol. Each relaxed cell was searched for lower electronic states. A strained one starts from the unstrained structure and magnetic order, so another form may come lower under strain. Dipoles come from the stress less the perfect supercell's, averaged over the defect's own symmetry. Charged formation energies have Kumagai and Oba's correction, with r²SCAN's static permittivity and its slope in the strain. Their dipoles take the band edge's own slope, in place of the program's estimated offset. A barrier is a plain difference of energies.", "known_error": "This kind missed its check against measurements. The main methods missed five measured migration volumes, all small, by 93% of their mean size on average. Only one was in a host with a gap, germanium, where r²SCAN has the right sign but over twice the size. No saddle's anisotropy was checked. A migration volume can depend on the supercell's size, mostly in oxides and Ge. In r²SCAN a larger supercell changed 13 of 77 migration volumes by over 10% and 0.5 Å³, with a median of 19% among those. Ten of them were among the 32 in oxides, and two among the five in Ge.", "definitions": "Strain and stress are positive in tension. The conventional cell's a lies along x and its b in the plane of x and y, and tensors are listed as xx, yy, zz, yz, xz and xy. The elastic dipole is minus the formation energy's slope in the strain, with the atoms' chemical potentials fixed. The relaxation volume is that energy's slope in the pressure, where 1 Å³ is 6.24 meV/GPa. It's the crystal's change of volume at a fixed number of sites. An atom's listed neighbours are only its nearest, and may leave out bonds that are over about a tenth longer. So these volumes and the series leave out the new site that a vacancy's atom may take elsewhere, which its formation volume and enthalpy would include. A charged defect's values depend on where its electrons go, and have the Fermi level tied to the valence band's top unless they name the conduction band. Where a strain splits either edge, dipoles and slopes take its mean. The barrier is the saddle's energy over the lowest form's, which needn't lie beside it, and leaves out the defect's formation. The migration dipole is the saddle's less the mean over the lowest form's orientations, and a positive migration volume means that pressure raises the barrier. Under biaxial strain the crystal is a film on the named plane with a free face, and under uniaxial stress a bar along the named direction with free sides, both by linear elasticity. Slopes are for the printed orientation under each equivalent plane or direction. The series takes at each sign the one that lowers the energy most, as if the defect could turn, and does so for the form and the saddle separately, so it gives the easiest copy of this hop, which needn't be enough for long-range travel. The barrier's slopes hold only while a strain splits the lowest form's orientations by less than kT.", "notes": ["Another saddle on the path lay within 0.15 eV of this one, and could become the highest under strain.", "This charge needn't be the stable one at a given Fermi level.", "The series changes the barrier by more than the margin at which the search met another form. No such rival was strained, so at the larger strains this needn't be the barrier to travel.", "Without strain, one such path runs only within one plane, or any equivalent one, and the search found none as low that spreads further.", "At a biaxial strain of -2% in r²SCAN, the saddle may have changed its form, as an atom moved 0.39 Å."], "host_crystal": {"space_group": "P6_3mc", "a_b_c_Å": {"r²SCAN": [3.184, 3.184, 5.184], "HSE06": [3.185, 3.185, 5.178], "PBEsol": [3.183, 3.183, 5.185]}, "volume_per_atom_Å3": {"r²SCAN": 11.38, "HSE06": 11.37, "PBEsol": 11.37}, "bulk_modulus_GPa": {"r²SCAN": 196, "HSE06": 199, "PBEsol": 189}, "elastic_constants_in_r²SCAN_GPa": {"C11": 362, "C12": 133, "C13": 94, "C33": 400, "C44": 98, "C66": 115}, "band_gap_eV": {"r²SCAN": 2.37, "HSE06": 3.22, "PBEsol": 1.89}, "gap_under_pressure_meV_per_GPa": {"r²SCAN": 35.7, "HSE06": 38.6, "PBEsol": 34.9}}, "lowest_form": {"charge": -3, "net_spin_μB": 0, "structure_in_r²SCAN": {"point_group_within_0.1_Å": "1", "in_words": "One La lies between the sites, with 1 N at 2.08 Å, 4 N at 2.47 to 2.61 Å and 2 Ga at 2.81 to 2.91 Å. One N has 2 Ga at 1.80 to 1.81 Å and 1 La at 2.08 Å, and lies 0.65 Å from a site of N, which in the perfect crystal has 4 neighbours at a mean 1.95 Å. A site of Ga, which in the perfect crystal has 4 neighbours at a mean 1.95 Å, is empty, with 4 N at 2.08 to 2.26 Å from its middle. A site of Ga, which in the perfect crystal has 4 neighbours at a mean 1.95 Å, is empty, with 1 N at 1.95 Å, 2 N at 2.23 to 2.24 Å and 1 N at 2.48 Å from its middle.", "nearest_atoms_Å": ["N -0.17 -1.13 -0.80", "La 0.19 0.54 0.38", "Ga -0.04 -2.64 0.17", "Ga -0.04 -0.73 -2.56", "N 3.17 -0.64 -0.42", "N -3.31 -0.70 -0.47", "N -1.52 0.28 2.34", "N -1.50 2.33 -0.47", "N 1.54 0.28 2.44", "N 1.54 2.41 -0.51", "Ga -0.01 3.33 0.17", "Ga -0.02 -0.69 3.01"]}, "Bader_charges_and_volumes_in_r²SCAN": "La +1.88 e and 18.4 Å³; N -1.67 e and 14.1 Å³; the perfect host's Ga +1.67 e and 9.2 Å³; the perfect host's N -1.67 e and 13.6 Å³", "elastic_dipole_eV": {"r²SCAN": [3.9, 26.8, 30.8, 0.0, 1.4, 1.3], "HSE06": [5.5, 28.8, 31.8, 0.2, 0.6, 0.5], "PBEsol": [2.6, 24.0, 28.3, -0.1, 1.1, 1.1]}, "relaxation_volume_Å3": {"r²SCAN": 16.7, "HSE06": 17.8, "PBEsol": 15.5}, "relaxation_volume_with_the_Fermi_level_at_the_conduction_band_Å3": {"r²SCAN": -0.4, "HSE06": -0.8, "PBEsol": -1.3}}, "saddle": {"charge": -3, "net_spin_μB": 0, "structure_in_r²SCAN": {"point_group_within_0.1_Å": "1", "in_words": "One La has 4 N at 2.19 to 2.45 Å and 3 Ga at 3.10 to 3.14 Å, and lies 0.39 Å from a site of Ga, which in the perfect crystal has 4 neighbours at a mean 1.95 Å. One Ga lies between the sites, with 2 N at 1.77 to 1.85 Å. A site of Ga, which in the perfect crystal has 4 neighbours at a mean 1.95 Å, is empty, with 4 N at 1.94 to 2.11 Å from its middle. A site of Ga, which in the perfect crystal has 4 neighbours at a mean 1.95 Å, is empty, with 4 N at 1.97 to 2.20 Å from its middle. The host's other largest moves are N by 0.49 Å, N by 0.41 Å and N by 0.38 Å.", "nearest_atoms_Å": ["La 2.13 -0.62 1.13", "Ga -0.77 0.16 -0.68", "N -0.61 1.28 0.67", "N -0.74 -0.88 -2.22", "N 0.59 -1.81 0.13", "N -2.32 2.03 -2.13", "N 0.96 2.09 -2.20", "N -2.38 -1.58 0.27", "N -0.62 -0.71 3.19", "N 2.53 1.51 0.31", "N 2.50 -0.70 3.44", "N 4.21 -1.67 0.39", "Ga 0.93 2.25 1.06", "Ga 0.80 -3.46 1.01", "Ga 0.86 -1.63 3.82"]}, "Bader_charges_and_volumes_in_r²SCAN": "La +1.84 e and 18.7 Å³; Ga +1.58 e and 10.9 Å³", "elastic_dipole_eV": {"r²SCAN": [18.3, 21.9, 30.5, 6.2, 3.9, 2.9], "HSE06": [21.2, 23.8, 31.2, 6.5, 3.3, 2.5], "PBEsol": [15.9, 19.2, 27.8, 6.0, 3.8, 2.8]}, "relaxation_volume_Å3": {"r²SCAN": 19.2, "HSE06": 20.5, "PBEsol": 17.8}, "relaxation_volume_with_the_Fermi_level_at_the_conduction_band_Å3": {"r²SCAN": 2.1, "HSE06": 1.9, "PBEsol": 1.0}}, "hop": {"largest_moves_between_its_ends": "Ga by (-0.1, -1.8, 2.5) Å and La by (1.4, -0.2, -0.2) Å", "barrier_eV": {"r²SCAN": 2.73, "HSE06": 2.78, "PBEsol": 2.61}, "migration_dipole_eV": {"r²SCAN": [3.1, 6.6, -0.2, 6.2, 3.9, 2.9], "HSE06": [4.2, 6.7, -0.6, 6.5, 3.3, 2.5], "PBEsol": [2.6, 6.0, -0.4, 6.0, 3.8, 2.8]}, "migration_volume_Å3": {"r²SCAN": 2.6, "HSE06": 2.8, "PBEsol": 2.3}, "slopes_of_the_barrier": {"meV_per_%_of_biaxial_strain": {"(0 0 1)": {"r²SCAN": -98, "HSE06": -111, "PBEsol": -88}}, "meV_per_%_of_strain_under_uniaxial_stress": {"[1 0 0]": {"r²SCAN": -10, "HSE06": -21, "PBEsol": -7}, "[1 1 0]": {"r²SCAN": -78, "HSE06": -75, "PBEsol": -73}, "[0 1 0]": {"r²SCAN": -12, "HSE06": -17, "PBEsol": -9}}}, "classical_rates_with_an_assumed_prefactor_of_1e13_per_s": {"at_400_°C": {"log10_of_hops_per_s": {"r²SCAN": -7.4, "HSE06": -7.8, "PBEsol": -6.5}, "factor_at_1_GPa_of_pressure": {"r²SCAN": 0.76, "HSE06": 0.74, "PBEsol": 0.78}, "range_of_the_methods_in_decades": 1.3}, "at_1000_°C": {"log10_of_hops_per_s": {"r²SCAN": 2.2, "HSE06": 2.0, "PBEsol": 2.7}, "factor_at_1_GPa_of_pressure": {"r²SCAN": 0.86, "HSE06": 0.86, "PBEsol": 0.88}, "range_of_the_methods_in_decades": 0.7}}}, "agreement_of_the_methods": "Each of the defect's volumes and slopes has 3 methods. Of the 9 that aren't close to zero, they agree on every sign, and their range is a median 21% of the largest size.", "series_in_r²SCAN": {"hydrostatic_pressure": {"volume_change_%": [-1.5, 0.0, 1.5], "pressure_GPa": [3.05, 0.0, -2.84], "lowest_form": {"mean_distance_from_La_to_its_1_nearest_N_Å": [2.082, 2.079, 2.081], "mean_distance_from_an_empty_site_of_Ga_to_its_neighbours_less_any_that_has_left_its_site_Å": [2.17, 2.189, 2.208]}, "saddle": {"mean_distance_from_La_to_its_4_nearest_N_Å": [2.321, 2.321, 2.324], "mean_distance_from_an_empty_site_of_Ga_to_its_neighbours_less_any_that_has_left_its_site_Å": [2.034, 2.058, 2.082]}, "barrier_eV": [2.773, 2.729, 2.678]}, "biaxial_strain_on_(0 0 1)": {"strain_%": [-2.0, -1.0, 0.0, 1.0, 2.0], "stress_GPa": [-9.67, -4.67, 0.0, 4.32, 8.31], "volume_change_per_unit_strain": 1.53, "lowest_form": {"mean_distance_from_La_to_its_1_nearest_N_Å": [2.087, 2.084, 2.079, 2.079, 2.083], "mean_distance_from_an_empty_site_of_Ga_to_its_neighbours_less_any_that_has_left_its_site_Å": [2.15, 2.169, 2.189, 2.21, 2.23]}, "saddle": {"mean_distance_from_La_to_its_4_nearest_N_Å": [2.353, 2.34, 2.321, 2.32, 2.325], "mean_distance_from_an_empty_site_of_Ga_to_its_neighbours_less_any_that_has_left_its_site_Å": [2.016, 2.035, 2.058, 2.085, 2.112]}, "barrier_eV": [2.831, 2.803, 2.729, 2.615, 2.476]}, "uniaxial_stress_along_[1 0 0]_unless_another_is_named": {"strain_%": [-1.0, 0.0, 1.0], "stress_GPa": [-3.1, 0.0, 2.98], "volume_change_per_unit_strain": 0.52, "lowest_form": {"direction": ["[1 0 0]", null, "[1 1 0]"], "mean_distance_from_La_to_its_1_nearest_N_Å": [2.081, 2.079, 2.086], "mean_distance_from_an_empty_site_of_Ga_to_its_neighbours_less_any_that_has_left_its_site_Å": [2.183, 2.189, 2.194]}, "saddle": {"direction": ["[1 0 0]", null, "[1 1 0]"], "mean_distance_from_La_to_its_4_nearest_N_Å": [2.341, 2.321, 2.328], "mean_distance_from_an_empty_site_of_Ga_to_its_neighbours_less_any_that_has_left_its_site_Å": [2.052, 2.058, 2.067]}, "barrier_eV": [2.872, 2.729, 2.739]}}, "run_times": ["r²SCAN relaxation and search for lower states of the perfect supercell, in the DFT code (156 atoms): 181 s on 8 vCPUs (AMD EPYC).", "r²SCAN relaxation and search for lower states, in the DFT code (155 atoms): 232 s on 8 vCPUs (AMD EPYC).", "r²SCAN relaxations and searches for lower states under strain of the perfect supercell, in the DFT code, 4 runs (156 atoms): 207 to 513 s each on 8 vCPUs (AMD EPYC).", "r²SCAN relaxations and searches for lower states under strain, in the DFT code (155 atoms): 1,798 s on 8 vCPUs (AMD EPYC).", "r²SCAN saddle search and search for lower states, in the DFT code (155 atoms): 1,095 s on 8 vCPUs (AMD EPYC).", "r²SCAN saddle searches and searches for lower states under strain, in the DFT code (155 atoms): 2,189 s on 8 vCPUs (AMD EPYC).", "HSE06 relaxation and search for lower states of the perfect supercell, in the DFT code (156 atoms): 30 s on one H200.", "HSE06 relaxation and search for lower states, in the DFT code (155 atoms): 29 s on one H200.", "HSE06 saddle search and search for lower states, in the DFT code (155 atoms): 34 s on one H200.", "PBEsol relaxation and search for lower states of the perfect supercell, in the DFT code (156 atoms): 77 s on 8 vCPUs (AMD EPYC).", "PBEsol relaxation and search for lower states, in the DFT code (155 atoms): 164 s on 8 vCPUs (AMD EPYC).", "PBEsol saddle search and search for lower states, in the DFT code (155 atoms): 207 s on 8 vCPUs (AMD EPYC)."]}